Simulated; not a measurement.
{"formula": "Co2NiPt8", "space_group": "C2/m", "property": "plasma frequency and Fermi velocity", "method": {"name": "r²SCAN", "program": "The DFT code and BoltzTraP2 26.3.1", "known_error": "In our tests on 28 metals, its plasma frequencies missed the measured ones by 13% in the median and were mostly too high, most of all in the magnets Fe and FeSn, at 1.7 and 2.6 times the measured."}, "notes": ["BoltzTraP2 interpolated the bands from 15940 irreducible k-points. The sums over the Fermi surface are at 300 K, without spin–orbit coupling. The plasma frequency is Drude's, unscreened. All electrons are taken to have one mean free path λ, which isn't calculated. Correlations that make electrons heavier are left out.", "These are the figures of the magnetic order that is given, and can change much with that order.", "The remaining notes are on the crystal's structure and ground state.", "r²SCAN puts the magnetic metals Cr, Fe and Co too low in energy beside many of their compounds, so one that has been made can seem unstable, most of all where that element is among its competing phases.", "r²SCAN can give a metal moments that are too large, or that the real one lacks, and can choose the wrong order."], "values": {"plasma_frequency_eV": 3.86, "rms_fermi_velocity_1e5_m_per_s": 2.98, "resistivity_times_mean_free_path_1e-16_ohm_m2": 11.8, "lowest_plasma_frequency_eV": 3.48, "highest_plasma_frequency_eV": 4.09, "resistivity_times_mean_free_path_along_best_axis_1e-16_ohm_m2": 10.2, "resistivity_times_mean_free_path_along_worst_axis_1e-16_ohm_m2": 15.3, "spin_polarisation_of_current_percent": 5}, "structure": {"cell": {"a": 13.892, "b": 3.861, "c": 6.082, "beta": 105.04}, "sites": [["Co", "4i", 0.2722, 0, 0.3654], ["Ni", "2a", 0, 0, 0], ["Pt", "4i", 0.0962, 0, 0.4535], ["Pt", "4i", 0.1803, 0, 0.916], ["Pt", "4i", 0.3593, 0, 0.8063], ["Pt", "4i", 0.4528, 0, 0.2693]], "relaxed_in": "r²SCAN", "starting_structure": "a calculated one from the Alexandria database"}, "ground_state": {"method": "r²SCAN", "program": "dft", "energy_above_hull_meV_per_atom": 31, "magnetic_order": "ferromagnetic"}, "notes_on_the_results": {"notes": ["The plasma frequency is 4.09 eV at 4° from the normal to the ab plane, 3.99 along b and 3.48 at 4° from a, with a root mean square of 3.86.", "The resistivity times λ is 10.2 × 10⁻¹⁶ Ω m² along b, 11.1 at 5° from the normal to the ab plane and 15.3 at 5° from a, with a harmonic mean of 11.8.", "The mean plasma frequency is 2.80 eV for the majority spin and 2.66 eV for the minority spin, which add in squares. In these sums the two spins have 0.33 and 0.59 states per eV and atom, with root-mean-square velocities of 3.62 and 2.56 × 10⁵ m/s. With one relaxation time, the current's spin polarisation is 5%, in favour of the majority spin."]}, "run_times": {"this_property": ["r²SCAN single point with band energies, 80 runs (11 atoms, 588 k-points, spin-polarised): from 33 s (bands at 380 k-points) to 2.1 min (bands at 384 k-points) on 16 vCPUs, summing to 81 min.", "BoltzTraP2, band interpolation and Boltzmann transport, 4 runs (11 atoms): from 11 s (18 bands, 128 irreducible k-points) to 51 s (18 bands, 2,799 irreducible k-points) on 4 vCPUs (Intel Xeon), summing to 98 s.", "BoltzTraP2, band interpolation and Boltzmann transport, 2 runs (11 atoms, 18 bands): 2.9 min (7,676 irreducible k-points) and 13 min (15,940 irreducible k-points) on 32 vCPUs.", "Together these used 30 vCPU-hours."]}}